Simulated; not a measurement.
{"formula": "Tl2MnSnTe4", "space_group": "I-42m", "property": "magnetocrystalline anisotropy and orbital moments", "method": {"name": "r²SCAN with spin–orbit coupling, in the projected form, by second variation", "program": "dft", "known_error": "On insulators with first-row d³ or high-spin d⁵ ions in our tests, it missed the measured anisotropy by up to 0.35 meV per magnetic atom. On eight of those in the DFT code, second variation missed by up to 0.13 meV, which was half of that crystal's measured value, and gave the wrong sign for one with a tiny anisotropy. r²SCAN has no unique form for spins that can tilt. On 60 random magnets with small cells, in the DFT code but with older PAW data and coarser k-meshes, the spin–orbit part in its multicollinear form, which we trust less, differed from the projected form's by a median of 21%, and had the other sign for 6. In the projected form, second variation came within 10% of self-consistent runs for 56 of the 58 of those that had both."}, "notes": ["These values belong to the calculated collinear order, which may well not be the real one, and another order would have others.", "In the calculated order, spins are opposed in all of the Mn–Mn pairs at 6.98 Å and in none at 7.07 Å. The real crystal's pattern can be another.", "With so heavy an element, second variation can be a third off a self-consistent result.", "The anisotropy is for 0 K, and includes the dipolar energy. We haven't tested the orbital moments against measurements.", "The remaining notes are on the crystal's structure and ground state.", "Without a U, the gap in r²SCAN+rVV10 of a compound with moments on an open d shell can be several times too narrow.", "With spin–orbit coupling a gap in r²SCAN+rVV10 is usually too narrow, so it needn't be nearer the real one than the gap without.", "r²SCAN+rVV10 can choose the wrong magnetic order, or give one to a crystal that really has none."], "caution": "Some of these results are doubtful; see the notes after them.", "values": {"anisotropy_constant_MJ_per_m3": 0.096, "anisotropy_energy_meV_per_magnetic_atom": 0.15, "easy_axis": "c", "direction_is_clear_of_the_known_error": false, "orbital_moments_μB": {"spins along c": {"Mn": 0.026, "Te": 0.0}, "spins along a": {"Mn": 0.028, "Te": -0.003}}}, "structure": {"cell": {"a": 8.52, "c": 7.067}, "sites": [["Tl", "4c", 0, 0.5, 0], ["Mn", "2a", 0, 0, 0], ["Sn", "2b", 0, 0, 0.5], ["Te", "8i", 0.1774, 0.1774, 0.2491]], "relaxed_in": "r²SCAN+rVV10", "starting_structure": "a measured one from the Crystallography Open Database"}, "ground_state": {"method": "r²SCAN+rVV10", "program": "dft", "energy_above_hull_meV_per_atom": 0, "magnetic_order": "antiferromagnetic"}, "notes_on_the_results": {"notes": ["Spin–orbit coupling is added to the collinear state by second variation. In r²SCAN the spin moments within atomic spheres are Mn ±4.39 μB. Without spin–orbit coupling, and on a rough k-mesh, the gap is about 0.7 eV.", "The easy axis comes out as c. Spins at right angles to it, along a, cost 0.154 meV per magnetic atom more, so K = 0.096 MJ/m³, to within about 0.009 from the k-points and their smearing. In our tests on insulators semilocal functionals have missed by as much as this K, so which direction is easiest is in some doubt.", "In meV per magnetic atom, the energy along a less that along c is made of +0.145 from spin–orbit coupling in second variation and +0.009 from the dipolar fields between the atoms (without a sample's shape). Half the change in each element's spin–orbit energy is Tl −0.027, Mn +0.000, Sn +0.010, Te +0.164. That splits what two elements cause together equally between them, and would add up to the first part if second order were exact.", "Orbital moments are means over a site's atoms, projected on orthogonalised (Löwdin) atomic orbitals, in second variation, and positive where parallel to the atom's spin.", "The dipolar part is summed over the spin density of the run without spin–orbit coupling. It leaves out each atom's field on itself, taking an atom to be all the points that lie nearest to it. With touching spheres as the atoms, it would be +0.007 meV per magnetic atom, in place of +0.009.", "In its projected form, r²SCAN sees the spin density only along the direction that is being tested, so a tilt of the spins away from that direction has no exchange field.", "The finest k-mesh has 288 points, with a smearing of 0.05 eV. The directions are compared by their free energies at that smearing. The PAW data and the cutoff, of 528 eV, are the defaults of the DFT code."]}, "run_times": {"this_property": ["r²SCAN single point (16 atoms, 36 k-points, spin-polarised): 24 s on 8 vCPUs (Intel Xeon).", "NumPy and SciPy, dipolar sum over the spin density: 14 s on 8 vCPUs (Intel Xeon).", "r²SCAN single point with force-theorem magnetic anisotropy, continued from the converged state (16 atoms, 36 k-points, 288-point k-mesh for the non-self-consistent bands, spin-polarised): 2.9 min on 8 vCPUs (Intel Xeon).", "Together these used 28 vCPU-minutes."]}}